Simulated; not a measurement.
{"formula": "CrUO4", "space_group": "Pbcn", "property": "Bader charges", "method": {"name": "r²SCAN+U (U = 1 eV on Cr and 1 eV on uranium), with Bader's analysis of the density", "program": "our DFT code", "known_error": "In our tests on over 100 crystals, our DFT code's and VASP's mean charges of an element differed by 0.01 e in the median, and by about 0.3 e at most, in perchlorates, where our DFT code's match a calculation with all the electrons."}, "notes": ["A Bader charge is not an oxidation state: in a salt it's usually smaller, and in an alloy it also counts how the atoms share the space.", "Our own script averages the atoms' charges, and gives any maximum of the density on a bond between two like atoms of a non-metal or metalloid to those atoms.", "The values leave out spin–orbit coupling.", "The remaining notes are on the crystal's structure and ground state.", "The ground state's moments on uranium are the spins alone, without the orbital moments that spin–orbit coupling brings. The real moments on uranium, and their order, may be quite different, or they may vanish.", "In our tests on oxides, the gap in r²SCAN with a U missed measured ones by 0.5 eV on average, and was about as often too wide as too narrow.", "With spin–orbit coupling a gap in r²SCAN+U is usually too narrow, so it needn't be nearer the real one than the gap without.", "r²SCAN+U can choose the wrong magnetic order, or give one to a crystal that really has none."], "values": {"mean_charges_e": {"Cr": 1.9, "U": 2.91, "O": -1.2}, "mean_basin_volumes_Å3": {"Cr": 7.6, "U": 15.4, "O": 12.6}}, "structure": {"cell": {"a": 4.874, "b": 11.837, "c": 5.095}, "sites": [["Cr", "4c", 0, 0.0633, 0.25], ["U", "4c", 0, 0.3328, 0.25], ["O", "8d", 0.2207, 0.1886, 0.0955], ["O", "8d", 0.2747, 0.4483, 0.0705]], "relaxed_in": "r²SCAN+U (U = 1 eV on Cr and 1 eV on uranium)", "starting_structure": "a measured one from the Crystallography Open Database"}, "ground_state": {"method": "r²SCAN+U", "program": "our DFT code", "energy_above_hull_meV_per_atom": 0, "magnetic_order": "ferromagnetic"}, "run_times": {"this_property": ["Our DFT code, r²SCAN+U single point with Bader charges (24 atoms, 144 k-points, spin-polarised): 64 s on 16 vCPUs (AMD EPYC)."]}}